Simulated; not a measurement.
{"material": "amorphous Sn₃₈In₃₆Hf₂₆ oxide", "family": "amorphous oxide semiconductors", "design": {"base": "In", "second": "Hf", "second_percent": 26, "third": "Sn", "third_percent": 38, "fourth": null, "fourth_percent": 0}, "nominal_atomic_percent": {"Hf": 9.22, "In": 12.77, "O": 64.54, "Sn": 13.48}, "method": "One cell of this glass, which learned potentials quenched from the melt and DFT then relaxed. One cell's values scatter about the glass's. Springs kept the hot anions from pairing. So fast a quench leaves more disorder than a real glass has, and the composition may really crystallise or unmix. VASP then calculated the cells in r²SCAN+rVV10 at one k-point, without spin. A cell counts as relaxed if no force is over 0.15 eV/Å. A learned potential proposes how the ions follow a strain or a field, and directions in which it slides are pinned. That can leave one cell's modulus a fifth too high. The moduli are Voigt's averages, an upper bound. Neighbours are counted within 1.32 times the cation's usual distance to its three nearest anions, and their means are over the cations. The mean bond length averages each kind of bond's median. The formation energy is from the elements' crystals and molecules, whose runs had their own cutoff and k-meshes, with no correction. The electrons' responses are plain r²SCAN's. ε∞ is from our DFT code, by perturbation theory on a 3×3×3 mesh, with the cells as VASP had relaxed them. The ions' part of κ is VASP's, with Born charges from a finite field at one k-point. The spectrum is VASP's, of independent electrons on a 3×3×3 mesh, with the empty bands raised by HSE06's shift. Tauc's line is fitted where α is 30,000 to 200,000 per cm, and no gap is given where it ends well below the cells' lowest transitions. The index is at 633 nm, from our DFT code's ε∞, with that spectrum's dispersion.", "check_against_measurements": {"summary": "Against measurements on dense films and bulk glasses of oxides and oxynitrides, this method's mean error, and its root-mean-square error in a change, were: density 1% low and 5% (45 cases); Young's modulus 18% low and 21% (29 cases); index 1% high and 3% (34 cases); dielectric constant κ 3% low and 37% (76 cases); Tauc gap 13% low and 23% (31 cases, and 1 with no value). Over amorphous materials of all sorts, they were 1% high and 2% for 50 bond lengths, and 1% high and 13% for 53 coordination numbers. No formation energy or thermal conductivity was compared. Those cases had ε∞ from VASP's finite field at one k-point, so the index and κ with our DFT code's ε∞ haven't been compared with measurements.", "properties": {"density": {"bar": "met", "least_change_taken_as_resolved": "12%"}, "Young's modulus": {"bar": "missed, with an error in a change of 21% (23% among films), against a bar of 11% and 64% for predicting no change", "least_change_taken_as_resolved": "26%"}, "refractive index": {"bar": "missed, with an error in a change of 4.1% among films, against a bar of 3.5% and 19% for predicting no change", "least_change_taken_as_resolved": "7%"}, "dielectric constant κ": {"bar": "missed, with an error in a change of 37% (45% among films), against a bar of 15% and 90% for predicting no change", "least_change_taken_as_resolved": "57%"}, "mean bond length": {"bar": "missed, with an error in a change of 2.7% among films, against a bar of 2% and 22% for predicting no change", "least_change_taken_as_resolved": "4%"}, "mean coordination number": {"bar": "missed, with an error in a change of 13% (15% among films), against a bar of 10% and 69% for predicting no change", "least_change_taken_as_resolved": "17%"}}}, "atoms_in_the_cell": {"Hf": 9, "In": 12, "O": 62, "Sn": 13}, "density_g_per_cm3": 7.248, "mean_coordination": 5.765, "mean_bond_length_angstrom": 2.103, "formation_energy_ev_per_atom": -2.289, "static_dielectric_constant": 15.251, "refractive_index": 2.089, "electronic_dielectric_constant": 4.198, "hse06_gap_between_levels_at_gamma_ev": 3.008, "failures": ["It gave no elastic constants. They came out unstable, which this method's noise can cause."], "structure_from_the_learned_potential": {"cubic_cell_side_angstrom": 10.815, "positions_angstrom": {"Hf": [[8.436, 4.89, 3.884], [7.876, 1.199, 2.284], [5.976, 2.282, 10.606], [10.756, 2.688, 0.479], [0.468, 5.685, 1.354], [10.423, 2.136, 4.065], [3.599, 7.413, 8.176], [2.76, 1.721, 4.81], [9.243, 10.765, 6.049]], "In": [[5.745, 3.415, 4.603], [7.318, 4.444, 7.733], [6.914, 7.549, 8.895], [0.769, 5.558, 5.041], [9.324, 8.277, 0.241], [2.911, 8.613, 4.654], [7.986, 4.799, 0.593], [9.161, 7.408, 6.433], [10.667, 2.027, 7.92], [8.467, 0.252, 9.651], [4.452, 4.812, 9.853], [1.177, 10.21, 1.271]], "O": [[8.661, 8.338, 2.236], [4.673, 1.818, 5.366], [4.442, 3.182, 8.312], [0.315, 7.65, 1.665], [2.277, 4.111, 5.604], [5.629, 6.014, 7.763], [5.81, 1.034, 1.318], [8.194, 9.032, 9.439], [9.811, 2.178, 2.114], [2.377, 10.617, 5.304], [3.524, 7.521, 2.809], [10.717, 7.043, 9.657], [9.612, 5.142, 2.172], [10.758, 9.676, 10.512], [7.358, 5.302, 5.564], [4.68, 9.659, 4.308], [10.103, 9.124, 7.223], [6.768, 10.518, 3.211], [8.449, 6.257, 8.157], [9.981, 1.714, 9.888], [0.135, 6.193, 6.934], [2.157, 8.688, 7.441], [3.955, 5.909, 0.829], [7.619, 6.85, 0.177], [1.479, 2.409, 3.396], [7.072, 0.068, 6.184], [1.061, 0.089, 8.486], [0.003, 1.286, 5.863], [5.579, 8.712, 1.358], [9.579, 6.596, 4.452], [4.021, 3.612, 2.952], [8.833, 9.061, 4.925], [4.959, 7.699, 9.65], [1.517, 1.386, 0.719], [3.238, 9.779, 1.253], [0.304, 10.132, 3.102], [2.972, 5.572, 8.524], [10.043, 4.62, 10.595], [6.539, 1.193, 9.07], [6.445, 7.604, 4.055], [3.521, 1.03, 2.931], [8.447, 0.015, 0.874], [4.763, 5.299, 4.637], [1.559, 3.986, 0.868], [9.279, 3.74, 7.901], [7.464, 3.104, 3.533], [4.507, 10.625, 7.669], [2.464, 8.092, 9.878], [10.06, 3.96, 4.694], [6.947, 8.095, 6.584], [1.071, 7.728, 4.656], [7.645, 2.749, 0.78], [4.05, 7.568, 6.161], [1.588, 5.435, 3.045], [8.935, 0.842, 7.734], [1.015, 3.697, 8.564], [2.391, 1.868, 6.882], [6.971, 5.491, 2.42], [6.643, 2.939, 6.539], [8.884, 0.862, 4.176], [6.507, 4.287, 9.858], [4.14, 3.007, 0.196]], "Sn": [[5.79, 6.587, 5.78], [3.799, 7.951, 0.611], [6.663, 9.435, 4.899], [5.728, 1.311, 7.173], [2.72, 3.765, 7.504], [3.62, 5.552, 2.939], [10.35, 5.276, 8.614], [6.912, 7.448, 2.09], [2.591, 10.717, 7.305], [2.851, 2.543, 1.694], [10.291, 8.35, 3.502], [4.868, 10.43, 2.421], [0.605, 8.85, 8.793]]}}, "structure_relaxed_by_dft": {"cubic_cell_side_angstrom": 10.814, "positions_angstrom": {"Hf": [[8.471, 4.88, 3.838], [7.868, 1.205, 2.3], [5.945, 2.301, 10.597], [10.723, 2.692, 0.488], [0.41, 5.786, 1.17], [10.423, 2.077, 4.066], [3.641, 7.426, 8.159], [2.786, 1.771, 4.795], [9.249, 10.751, 6.074]], "In": [[5.781, 3.442, 4.611], [7.349, 4.424, 7.726], [6.959, 7.53, 8.923], [0.768, 5.546, 4.972], [9.133, 8.642, 0.428], [2.919, 8.624, 4.656], [7.975, 4.81, 0.563], [9.177, 7.38, 6.445], [10.707, 1.988, 7.933], [8.403, 0.322, 9.617], [4.45, 4.838, 9.84], [1.2, 10.224, 1.301]], "O": [[8.564, 8.334, 2.386], [4.708, 1.815, 5.332], [4.441, 3.197, 8.324], [0.231, 7.712, 1.694], [2.28, 4.078, 5.569], [5.635, 6.004, 7.768], [5.841, 1.027, 1.306], [8.161, 9.089, 9.438], [9.792, 2.139, 2.126], [2.394, 10.638, 5.275], [3.53, 7.541, 2.802], [0.099, 6.866, 9.755], [9.599, 5.183, 2.105], [10.799, 9.632, 10.537], [7.347, 5.252, 5.526], [4.694, 9.663, 4.309], [10.107, 9.076, 7.297], [6.764, 10.548, 3.231], [8.487, 6.237, 8.185], [10.0, 1.671, 9.893], [0.14, 6.142, 6.891], [2.158, 8.659, 7.44], [4.007, 5.93, 0.832], [7.636, 6.902, 0.213], [1.468, 2.399, 3.388], [7.065, 0.022, 6.212], [1.062, 0.064, 8.499], [0.026, 1.248, 5.869], [5.597, 8.727, 1.375], [9.57, 6.572, 4.453], [3.962, 3.619, 2.974], [8.854, 9.044, 4.967], [4.991, 7.699, 9.657], [1.504, 1.4, 0.711], [3.252, 9.793, 1.253], [0.244, 10.177, 3.107], [2.973, 5.592, 8.483], [9.994, 4.561, 10.556], [6.489, 1.192, 9.068], [6.426, 7.583, 4.069], [3.523, 1.054, 2.908], [8.465, 10.754, 0.871], [4.745, 5.307, 4.625], [1.507, 4.019, 0.853], [9.31, 3.711, 7.863], [7.484, 3.071, 3.51], [4.478, 10.622, 7.667], [2.518, 8.131, 9.866], [10.071, 3.927, 4.637], [6.969, 8.061, 6.593], [1.071, 7.744, 4.673], [7.656, 2.719, 0.745], [4.07, 7.581, 6.154], [1.541, 5.511, 2.954], [8.91, 0.888, 7.716], [1.045, 3.678, 8.567], [2.417, 1.865, 6.874], [6.938, 5.431, 2.416], [6.648, 2.918, 6.551], [8.856, 0.837, 4.208], [6.511, 4.293, 9.853], [4.13, 3.043, 0.222]], "Sn": [[5.798, 6.568, 5.78], [3.835, 7.973, 0.609], [6.678, 9.414, 4.894], [5.721, 1.279, 7.144], [2.731, 3.77, 7.486], [3.568, 5.563, 2.927], [10.391, 5.236, 8.592], [6.859, 7.386, 2.11], [2.559, 10.698, 7.279], [2.812, 2.577, 1.686], [10.29, 8.356, 3.532], [4.87, 10.452, 2.43], [0.633, 8.775, 8.853]]}}, "run_times": ["r²SCAN response to a field in our DFT code, 4 runs (96 to 104 atoms): 34 to 42 s each on one H100."]}